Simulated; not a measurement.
{"formula": "Sc2FeRh5B2", "space_group": "P4/mbm", "property": "electric field gradients and quadrupole couplings", "method": {"name": "r²SCAN", "program": "dft", "known_error": "In our tests on 74 crystals, none a known magnet or with a U, 83 quadrupole couplings lay typically 10% from the measured ones, but small ones can be far off, and in four salts with nearly degenerate d orbitals Fe's Mössbauer splittings were mostly 1.6 to 3 times too large."}, "notes": ["The gradients are for atoms at rest. Vzz is the tensor's principal value of largest size. A coupling is the size of eQVzz/h, for the isotope's tabulated quadrupole moment Q (Stone, IAEA, INDC(NDS)-0833, 2021). A site's number counts its element's sites in the structure's order.", "The gradients are those of the magnetic state, whose order, uneven filling of the orbitals or slight distortion can give a site a gradient or an asymmetry that the structure's symmetry forbids. Where it makes a site's atoms differ, the largest is given. An NQR line leaves out the hyperfine field of that order, which would split it.", "The remaining notes are on the crystal's structure and ground state.", "r²SCAN can give a metal moments that are too large, or that the real one lacks, and can choose the wrong order."], "caution": "Some of these results are doubtful; see the notes after them.", "values": {"sites": {"Sc": {"Vzz_1e21_V_per_m2": -1.62, "asymmetry": 0.84, "isotope": "45Sc", "quadrupole_coupling_size_MHz": 8.6, "highest_NQR_line_MHz": 1.7}, "Fe": {"Vzz_1e21_V_per_m2": -0.39, "asymmetry": 0.0}, "Rh1": {"Vzz_1e21_V_per_m2": -8.12, "asymmetry": 0.05}, "Rh2": {"Vzz_1e21_V_per_m2": -3.48, "asymmetry": 0.86}, "B": {"Vzz_1e21_V_per_m2": 0.21, "asymmetry": 0.88, "Vzz_axis": "at right angles to c", "isotope": "11B", "quadrupole_coupling_size_MHz": 0.205, "highest_NQR_line_MHz": 0.115}}}, "structure": {"cell": {"a": 9.262, "c": 3.053}, "sites": [["Sc", "4g", 0.1749, 0.6749, 0], ["Fe", "2a", 0, 0, 0], ["Rh", "2c", 0, 0.5, 0.5], ["Rh", "8j", 0.0706, 0.2156, 0.5], ["B", "4g", 0.3756, 0.8756, 0]], "relaxed_in": "r²SCAN", "starting_structure": "a measured one from the Crystallography Open Database"}, "ground_state": {"method": "r²SCAN", "program": "dft", "energy_above_hull_meV_per_atom": 0, "magnetic_order": "ferromagnetic"}, "notes_on_the_results": {"notes": ["By Löwdin's projections, B's p orbital along the axis of Vzz holds 0.88 electrons, and the two across it 0.89 each on average. These counts move charge from anions to cations, so they compare only between sites with like neighbours, and to about 0.03 electron. In our tests an imbalance of under 0.2 electron followed the gradient poorly.", "At Sc, Fe, Rh1 and Rh2, a coarser mesh of k-points may change the gradient by up to a quarter, or by 0.04 × 10²¹ V/m² where it is small.", "Where the asymmetry is near 1, Vzz's sign and axis say little."]}, "run_times": {"this_property": ["r²SCAN single point with electric field gradients, 2 runs (20 atoms, spin-polarised): 37 s (320 k-points) and 86 s (700 k-points) on 16 vCPUs (AMD EPYC).", "r²SCAN single point (20 atoms, 320 k-points, spin-polarised): 48 s on 16 vCPUs (AMD EPYC).", "Together these used 46 vCPU-minutes."]}}